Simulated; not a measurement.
{"formula": "Zr3Ni3PdAs4", "space_group": "Pm", "property": "relaxed structure and formation energy", "method": {"name": "r²SCAN", "program": "dft", "known_error": "On compounds other than oxides and halides in our tests, it missed measured formation enthalpies by 0.06 eV per atom and volumes by 1.6% on average. Its competing phases and elements may have used any of our builds. Put on one zero, their energies agreed within 0.13 meV per atom in nine of ten, but about one magnetic run in fifty ended in another state."}, "notes": ["A learned potential took the relaxation's first steps, and DFT finished it. No distortion of lower symmetry was looked for, except any that an order of spins or orbitals brings, so the crystal may be unstable against one.", "The hull is built from a list of measured and predicted phases of these elements, in the same method. Most of those were relaxed by a learned potential and then loosely by DFT, which in a few left the potential's cell as it was.", "In our tests the cohesive energies of 22 transition metals missed by 0.4 eV per atom on average, and a compound carries its elements' errors in proportion.", "The states at the Fermi level are averaged over about 0.1 eV.", "A label such as Zr1 counts that element's sites, in the structure's order.", "Our list of phases has no other structure of this formula, so none was compared."], "values": {"formation_energy_eV_per_atom": -0.858, "energy_above_hull_meV_per_atom": 51, "cohesive_energy_eV_per_atom": 5.1, "band_gap_eV": 0.0, "states_at_fermi_level_per_eV_per_atom": 0.17, "unenhanced_sommerfeld_coefficient_mJ_per_K2_per_mol_of_atoms": 0.39, "density_g_per_cm3": 7.77, "volume_Å3_per_atom": 16.62, "magnetic_order": "none", "dimensions_of_bonding": 3, "is_polar": true, "nearest_neighbours_Å": {"Ni–As": 2.33, "Pd–As": 2.54, "Zr–As": 2.66}, "neighbours": {"Zr1": "5 As (1 at 2.66, 2 at 2.67 and 2 at 2.81 Å), 4 Ni (1 at 2.86, 2 at 2.95 and 1 at 3.13 Å), 2 Pd at 3.01 Å and 2 Zr at 3.35 and 3.46 Å [1 more As at 3.68 Å]", "Zr2": "5 As (1 at 2.79, 2 at 2.80 and 2 at 2.85 Å), 4 Ni (1 at 2.84, 2 at 2.96 and 1 at 3.08 Å), 2 Pd at 2.92 Å and 4 Zr (1 at 3.35, 2 at 3.36 and 1 at 3.46 Å)", "Zr3": "5 As (2 at 2.75, 1 at 2.76 and 2 at 2.81 Å), 5 Ni (2 at 2.81, 1 at 3.01 and 2 at 3.11 Å), 1 Pd at 2.83 Å and 2 Zr at 3.36 Å [1 more As at 3.51 Å]", "Ni1": "4 As (2 at 2.41, 1 at 2.46 and 1 at 2.66 Å), 2 Pd at 2.74 Å and 4 Zr (2 at 2.81, 1 at 2.84 and 1 at 3.13 Å) [NiAs₄ tetrahedron, uneven bonds, angles 100 to 116°]", "Ni2": "4 As (3 at 2.33 and 1 at 2.41 Å), 2 Ni at 2.81 Å and 4 Zr (1 at 2.86, 1 at 3.08 and 2 at 3.11 Å) [NiAs₄ tetrahedron, angles 91 to 116°]", "Ni3": "4 As (2 at 2.41, 1 at 2.48 and 1 at 2.56 Å), 2 Ni at 2.81 Å and 5 Zr (2 at 2.95, 2 at 2.96 and 1 at 3.01 Å)", "Pd": "4 As (1 at 2.54 and 3 at 2.57 Å), 2 Ni at 2.74 Å and 5 Zr (1 at 2.83, 2 at 2.92 and 2 at 3.01 Å) [PdAs₄ tetrahedron, angles 97 to 116°]", "As1": "4 Ni (3 at 2.41 and 1 at 2.46 Å) and 3 Zr (2 at 2.75 and 1 at 2.79 Å)", "As2": "2 Ni at 2.33 and 2.66 Å, 2 Pd at 2.57 Å and 3 Zr (1 at 2.66 and 2 at 2.81 Å)", "As3": "3 Ni (2 at 2.41 and 1 at 2.56 Å), 1 Pd at 2.57 Å and 4 Zr (2 at 2.67 and 2 at 2.85 Å)", "As4": "3 Ni (2 at 2.33 and 1 at 2.48 Å), 1 Pd at 2.54 Å and 5 Zr (1 at 2.76, 2 at 2.80 and 2 at 2.81 Å)"}, "shortest_distances_of_other_pairs_Å": {"Pd–Pd": 3.84}, "lowest_mixture_of_other_formulas": [{"formula": "Zr2Ni3As3", "space_group": "Pnma", "share_of_atoms": 0.661, "formation_energy_eV_per_atom": -0.861, "structure_is_from": "OQMD"}, {"formula": "Zr3Pd4As4", "space_group": "Pm", "share_of_atoms": 0.182, "formation_energy_eV_per_atom": -0.934, "structure_is_from": "OQMD"}, {"formula": "Zr2NiAs2", "space_group": "P6_3/mmc", "share_of_atoms": 0.124, "formation_energy_eV_per_atom": -1.142, "structure_is_from": "the Materials Project"}, {"formula": "ZrPd3", "space_group": "P6_3/mmc", "share_of_atoms": 0.033, "formation_energy_eV_per_atom": -0.847, "structure_is_from": "the Materials Project"}], "energy_above_that_mixture_meV_per_atom": 51}, "structure": {"cell": {"a": 6.489, "b": 3.839, "c": 7.338, "beta": 90.4}, "sites": [["Zr", "1a", 0, 0, 0], ["Zr", "1a", 0.4916, 0, 0.1403], ["Zr", "1b", 0.5439, 0.5, 0.514], ["Ni", "1a", 0.3982, 0, 0.7619], ["Ni", "1a", 0.8863, 0, 0.3765], ["Ni", "1b", 0.1741, 0.5, 0.2638], ["Pd", "1b", 0.6664, 0.5, 0.8853], ["As", "1a", 0.2491, 0, 0.4522], ["As", "1a", 0.7972, 0, 0.684], ["As", "1b", 0.2731, 0.5, 0.9267], ["As", "1b", 0.7962, 0.5, 0.2134]], "relaxed_in": "r²SCAN", "before_relaxation": {"source": "a calculated one from the Open Quantum Materials Database", "space_group": "Pm", "cell": {"a": 6.507, "b": 3.855, "c": 7.42, "beta": 90.42}, "sites": [["Zr", "1a", 0, 0, 0], ["Zr", "1a", 0.4906, 0, 0.1397], ["Zr", "1b", 0.5462, 0.5, 0.5109], ["Ni", "1a", 0.3973, 0, 0.7596], ["Ni", "1a", 0.886, 0, 0.3759], ["Ni", "1b", 0.174, 0.5, 0.2628], ["Pd", "1b", 0.667, 0.5, 0.882], ["As", "1a", 0.2497, 0, 0.4518], ["As", "1a", 0.8014, 0, 0.6832], ["As", "1b", 0.2736, 0.5, 0.9254], ["As", "1b", 0.7953, 0.5, 0.2101]]}}, "notes_on_the_results": {"notes": ["Through its 5 As, Zr1 shares edges with 4 Zr, 4 Ni and 2 Pd, and corners with 8 Zr (Zr–As–Zr 132 to 137°), 6 Ni and 2 Pd. Through its 5 As, Zr2 shares edges with 6 Zr, 4 Ni and 2 Pd, and corners with 4 Zr (Zr–As–Zr 134 to 135°) and 8 Ni. Through its 5 As, Zr3 shares edges with 4 Zr, 5 Ni and 1 Pd, and corners with 4 Zr (Zr–As–Zr 132 to 137°), 5 Ni and 3 Pd. Through its 4 As, Ni1 shares edges with 4 Zr and 2 Pd, and corners with 6 Zr and 8 Ni (Ni–As–Ni 105 to 127°). Through its 4 As, Ni2 shares edges with 4 Zr and 2 Ni, and corners with 8 Zr, 4 Ni (Ni–As–Ni 111 to 126°) and 4 Pd. Through its 4 As, Ni3 shares edges with 5 Zr and 2 Ni, and corners with 5 Zr, 6 Ni (Ni–As–Ni 105 to 127°) and 2 Pd. Through its 4 As, Pd shares edges with 5 Zr and 2 Ni, and corners with 5 Zr, 6 Ni and 2 Pd (Pd–As–Pd 97°).", "The formation energy is relative to ω-Zr (lower in r²SCAN than its usual form), ferromagnetic fcc Ni, fcc Pd (ferromagnetic in r²SCAN, unlike the real metal; the moments lower that metal by about 10 meV per Pd atom) and black As (not its usual form).", "No lower state came from starting with parallel spins.", "It has no gap, as the valence and conduction bands overlap, by at least 0.30 eV."]}, "run_times": {"relaxation_and_ground_state": ["The learned potential PET-OMat, first guess at the structure, which DFT may not use (11 atoms): 9 s on 4 vCPUs (AMD EPYC).", "r²SCAN single point, 2 runs (11 atoms): 26 s (48 k-points, spin-polarised) and 26 s (192 k-points, light settings) on 4 vCPUs (AMD EPYC).", "r²SCAN single point, 3 runs (11 atoms): from 15 s (192 k-points, spin-polarised, light settings) to 24 s (480 k-points) on 16 vCPUs (AMD EPYC), summing to 54 s.", "r²SCAN relaxation (11 atoms, 210 k-points, 6 steps): 20 s on 16 vCPUs (AMD EPYC).", "r²SCAN single point with band energies, 3 runs (11 atoms, 240 k-points): from 17 s (bands at 30 k-points) to 59 s (bands at 1,109 k-points) on 16 vCPUs (AMD EPYC), summing to 1.8 min.", "r²SCAN single point with band energies (11 atoms, 240 k-points, bands at 15 k-points): 50 s on 4 vCPUs (AMD EPYC).", "Together these used 56 vCPU-minutes."]}}